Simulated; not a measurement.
{"formula": "CsKUS3", "space_group": "C2/c", "property": "effective masses", "method": {"name": "r²SCAN+rVV10 without spin–orbit coupling or phonons, as the bare bands' conductivity masses, averaged over each edge's carriers at 300 K", "program": "The DFT code and BoltzTraP2 26.3.1"}, "notes": ["A carrier's mass is the harmonic mean over directions.", "The distance to the next band is the least at one k-point, among the states within 0.1 eV of the edge.", "A density-of-states mass is that of one band with both spins which would hold as many carriers.", "The moments are held in their order, which a real crystal may have lost at 300 K. Another order, even of nearly the same energy, can halve or double a heavy mass.", "Values are capped at 50 mₑ. A heavier mass is only rough, and the interpolation's noise can make it far too light.", "In reality an actinide's 5f bands are much changed by spin–orbit coupling and by correlation, which are left out, so the figures for any edge that is made of them are only a rough guide.", "Coordinates of k are in the reciprocal axes of the conventional cell.", "The remaining notes are on the crystal's structure and ground state.", "A partly filled 5f shell has several states in r²SCAN, and a calculation can end in one that is up to 0.1 eV per atom above the lowest, with another gap and another ranking of the magnetic orders.", "The ground state's moments on uranium are the spins alone, without the orbital moments that spin–orbit coupling brings. The real moments on uranium, and their order, may be quite different, or they may vanish.", "r²SCAN puts the filled 5f levels of uranium too high and the empty ones too low, so the real gap may be much wider than r²SCAN's.", "With spin–orbit coupling a gap in r²SCAN+rVV10 is usually too narrow, so it needn't be nearer the real one than the gap without.", "r²SCAN+rVV10 can choose the wrong magnetic order, or give one to a crystal that really has none."], "caution": "Some of these results are doubtful; see the notes after them.", "values": {"electron_mass_mₑ": 11, "electron_masses_by_direction_mₑ": {"at 2° from c": 3.9, "at 2° from the normal to the bc plane": 49, "along b": "over 50"}, "electron_density_of_states_mass_mₑ": 9.5, "effective_density_of_conduction_states_at_300_K_per_cm3": 7.4e+20, "conduction_bottom_at": "near k = (0.29, 1, −0.06)", "distance_to_the_next_conduction_band_of_its_spin_eV": 0.1, "distance_to_the_conduction_bottom_of_the_other_spin_eV": 0.89, "hole_mass_mₑ": 14, "hole_masses_by_direction_mₑ": {"at 5° from the normal to the ab plane": 7.8, "at 5° from a": 11, "along b": "over 50"}, "hole_density_of_states_mass_mₑ": 7.3, "effective_density_of_valence_states_at_300_K_per_cm3": 4.9e+20, "valence_top_at": "zone-boundary point k = (0.5, 0.5, 0)", "distance_to_the_next_valence_band_of_its_spin_eV": 0.0, "distance_to_the_valence_top_of_the_other_spin_eV": 1.16}, "structure": {"cell": {"a": 7.43, "b": 15.386, "c": 7.268, "beta": 104.44}, "sites": [["Cs", "4e", 0, 0.2537, 0.25], ["K", "4e", 0, 0.5828, 0.25], ["U", "4e", 0, 0.9449, 0.25], ["S", "4e", 0, 0.7808, 0.25], ["S", "8f", 0.2183, 0.0503, 0.5026]], "relaxed_in": "r²SCAN+rVV10", "starting_structure": "a calculated one from the Alexandria database"}, "ground_state": {"method": "r²SCAN+rVV10", "program": "dft", "energy_above_hull_meV_per_atom": 87, "magnetic_order": "ferromagnetic", "kind_of_order_is_decided_in_this_method": false}, "notes_on_the_results": {"notes": ["The conduction band comes within 0.02 eV of its bottom at the zone-boundary point k = (0.5, 0.5, 0) too.", "Electrons, whose edge lies at a point near k = (0.29, 1, −0.06): 3.92 mₑ at 2° from c, 49.0 at 2° from the normal to the bc plane and 100 along b, with a harmonic mean of 10.5. Their band comes within 0.02 eV of that edge at the zone-boundary point k = (0.5, 0.5, 0), where the gap counts as direct. Their density-of-states mass, that of one band with both spins which would hold as many carriers as all their valleys do, is 9.51 mₑ. At the edge's own wavevector, the next band of its spin lies 0.19 eV higher. Among the states within 0.1 eV of the edge, that vertical distance falls to about 0.10 eV. The other spin's edge lies about 0.89 eV higher.", "Holes, whose edge lies at the zone-boundary point k = (0.5, 0.5, 0): 7.81 mₑ at 5° from the normal to the ab plane, 11.4 at 5° from a and 720 along b, with a harmonic mean of 13.8. Their density-of-states mass, that of one band with both spins which would hold as many carriers as all their valleys do, is 7.27 mₑ. At the edge's own wavevector, the next band of its spin lies 0.18 eV lower. Among the states within 0.1 eV of the edge, that vertical distance falls to zero. The other spin's edge lies about 1.16 eV lower.", "The gap of these bands, 0.69 eV, is well under HSE06's, 2.54, so their edges may be other states than the real ones, or have other shapes.", "The remaining notes are on the crystal's structure and ground state.", "The magnetic order is undecided, since the lowest states are too close to rank with confidence."], "on_the_method": {"known_error": "We have no test on magnets or on bands as narrow as its electrons' and holes', whose masses depend strongly on the functional, and whose real carriers often hop as small polarons."}}, "run_times": {"this_property": ["r²SCAN+rVV10 single point with band energies, 6 runs (12 atoms, 192 k-points, spin-polarised): from 30 s (bands at 1 k-point) to 1.8 min (bands at 320 k-points) on 16 vCPUs (Intel Xeon), summing to 6.0 min.", "BoltzTraP2, band interpolation and Boltzmann transport (12 atoms, 9 bands, 568 irreducible k-points): 6 s on 4 vCPUs (Intel Xeon).", "Together these used 97 vCPU-minutes."]}}